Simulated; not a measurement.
{"formula": "Na2TcI8", "space_group": "C2/m", "property": "band gap", "method": {"name": "HSE06, without phonons or spin–orbit coupling", "program": "dft", "known_error": "In our one test on a magnet of a 4d or 5d metal HSE06's gap was about 2 eV wider than the measured one, and in 44 magnetic insulators of 3d metals it missed by 0.7 eV on average."}, "notes": ["Whether the gap is direct is judged in the zone of the magnetic cell, which is twice as large as the crystal's primitive cell and folds its bands.", "Spin–orbit coupling, which is left out, may change this gap.", "The remaining notes are on the crystal's structure and ground state.", "r²SCAN+rVV10 can choose the wrong magnetic order, or give one to a crystal that really has none."], "structure": {"cell": {"a": 12.406, "b": 11.871, "c": 7.732, "beta": 124.87}, "sites": [["Na", "4i", 0.1699, 0, 0.6197], ["Tc", "2a", 0, 0, 0], ["I", "4i", 0.2662, 0, 0.3112], ["I", "4i", 0.4236, 0, 0.0806], ["I", "8j", 0.0342, 0.1632, 0.7854]], "relaxed_in": "r²SCAN+rVV10", "starting_structure": "a calculated one from the Alexandria database"}, "values": {"band_gap_eV": 1.61, "gap_type": "indirect", "least_direct_gap_eV": 1.68, "band_gap_with_spin_orbit_eV": null}, "ground_state": {"method": "r²SCAN+rVV10", "program": "dft", "energy_above_hull_meV_per_atom": 82, "band_gap_eV": 0.93, "band_gap_with_spin_orbit_eV": 0.89, "magnetic_order": "antiferromagnetic"}, "notes_on_the_results": {"notes": ["HSE06 with spin–orbit coupling isn't set up here for magnets. The change that the coupling makes in r²SCAN+rVV10 would leave a gap of 1.57 eV, but what it does to this partly filled shell there needn't hold in HSE06."]}, "run_times": {"this_property": ["HSE06 single point with band energies (22 atoms, 6 k-points, bands at 7 k-points, spin-polarised): 1.9 min on 32 vCPUs (Intel Xeon)."]}}